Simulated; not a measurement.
{"formula": "Nb2Se3", "space_group": "P3m1", "property": "orbital make-up of the electronic states", "method": {"name": "r²SCAN+rVV10, with Löwdin's projections of the states", "program": "our DFT code", "known_error": "In our tests on 61 crystals, our DFT code and VASP agreed within 0.05 eV on a centre and 1 point on a share nine times in ten, but another choice of orbitals often changes a share by 10 to 60% of itself, and typically moves a centre by 0.1 eV, or by 0.3 for an early metal's d and 0.7 for a metal's p."}, "notes": ["Our DFT code projects the states on free atoms' orbitals, made orthogonal by Löwdin's method, and our own script averages over energy, so counts and shares are approximate.", "A shell's centre is the mean energy of the middle 80% of its filled states, over all its element's atoms, and its marks are the means around their 10% and 90% points. Its count includes its share of the bonds, so a formally empty shell has one too.", "Energies are from the Fermi level, and states are counted down to −17 eV. A shell may have gaps between its marks, so its centre is a mean and needn't be a level. Weight in a distant band can pull a mark far out, and the centre too.", "Densities of states are of both spins, and are converged to about 5%, except beside narrow peaks and in dips. Those at the Fermi level are averaged over about 0.1 eV, so beside a steep edge they take in its tail.", "The rest of the states lies in shells that aren't named, such as most elements' outer s, or in no orbital, as between the atoms. Most metals' empty p shells aren't projected on, so their neighbours' counts and shares take in part of that weight.", "These states are calculated without spin–orbit coupling, which would split Se 4p."], "caution": "The crystal's structure or ground state is in some doubt; see the notes after the results.", "values": {"filled_shells": {"Nb 4d": {"electrons_per_atom": 4.3, "centre_eV": -3.04, "lower_mark_eV": null, "upper_mark_eV": -0.6}, "Se 4p": {"electrons_per_atom": 4.3, "centre_eV": -4.05, "lower_mark_eV": -6.6, "upper_mark_eV": -1.7}}, "states_at_the_fermi_level_per_eV_per_atom": 0.46, "mean_states_per_eV_per_atom_in_ranges_from_the_fermi_level": {"−1.5 to 0 eV": 0.52, "−0.3 to 0 eV": 0.33, "0 to 0.3 eV": 0.46, "0 to 1.5 eV": 0.4}, "shares_at_the_fermi_level_percent": {"Nb 4d": 82, "Se 4p": 15, "the rest": 3}, "states_at_the_fermi_level_per_eV_per_atom_of_its_element": {"Nb 4d": 0.94, "Se 4p": 0.12}}, "structure": {"cell": {"a": 3.438, "c": 9.92}, "sites": [["Nb", "1a", 0, 0, 0], ["Nb", "1a", 0, 0, 0.3509], ["Se", "1b", "1/3", "2/3", 0.1703], ["Se", "1b", "1/3", "2/3", 0.8311], ["Se", "1c", "2/3", "1/3", 0.5179]], "relaxed_in": "r²SCAN+rVV10", "starting_structure": "a calculated one from the Alexandria database"}, "ground_state": {"method": "r²SCAN+rVV10", "program": "our DFT code", "energy_above_hull_meV_per_atom": 94, "magnetic_order": "ferromagnetic", "kind_of_order_is_decided_in_this_method": false}, "notes_on_the_results": {"notes": ["Part of Nb 4d lies far down, among the s bands, which pull its lower mark down to −8.5 eV, so that isn't given as a value.", "Within 1.5 eV of the Fermi level the density of states, per eV and atom and averaged over about 0.1 eV, is highest (0.87) at −1.15 eV. It stays above half of that from −1.33 to −0.38 eV. Within 1.5 eV of the Fermi level it is lowest (0.19) at the lower end of that range.", "The remaining notes are on the crystal's structure and ground state.", "Another structure of this formula, a measured one (COD 2107255) in space group P2_1/m, lies 65 meV per atom below the crystal.", "The magnetic order is undecided, since the lowest states are too close to rank with confidence. DFT often gives a metal weak moments that the real one lacks, so this one's may not be real."]}, "run_times": {"this_property": ["Our DFT code, r²SCAN+rVV10 single point with density of states, 2 runs (5 atoms, 3,388-point k-mesh for the density of states, spin-polarised): 41 s (576 k-points) and 79 s (1,944 k-points) on 16 vCPUs (AMD EPYC)."]}}